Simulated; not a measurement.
{"formula": "C12H8CoN8", "space_group": "P-1", "property": "band gap", "method": {"name": "HSE06, without phonons or spin–orbit coupling", "program": "dft", "known_error": "In our tests on 44 magnetic insulators of 3d metals, HSE06 missed the measured gap, mostly an edge of absorption, by 0.7 eV on average, and was usually too wide."}, "notes": ["Whether the gap is direct is judged in the zone of the magnetic cell, which is twice as large as the crystal's primitive cell and folds its bands.", "HSE06 can open a false gap in a magnetic chalcogenide, pnictide or intermetallic compound of V, Cr, Fe, Co or Ni that is really a metal, or make a real gap far too wide: in one of our tests three times the measured one.", "Excitations within a partly filled d shell can absorb light far below this gap.", "The remaining notes are on the crystal's structure and ground state.", "r²SCAN makes azides too stable beside N₂. So an azide can seem stable though the real one would release energy by giving off N₂.", "r²SCAN+rVV10 can choose the wrong magnetic order, or give one to a crystal that really has none."], "values": {"band_gap_eV": 2.82, "gap_type": "direct", "least_direct_gap_eV": 2.82}, "structure": {"cell": {"a": 6.747, "b": 9.889, "c": 10.356, "alpha": 110.93, "beta": 102.63, "gamma": 104.68}, "sites": [["Co", "2i", 0.0885, 0.3822, 0.3946], ["C", "2i", -0.0072, 0.2959, 0.0636], ["C", "2i", 0.097, 0.8055, 0.0869], ["C", "2i", 0.1647, 0.8989, 0.8774], ["C", "2i", 0.1568, 0.866, 0.5201], ["C", "2i", 0.2029, 0.9426, 0.7654], ["C", "2i", 0.2202, 0.9588, 0.1317], ["C", "2i", 0.2581, 0.01, 0.0259], ["C", "2i", 0.2785, 0.017, 0.5474], ["C", "2i", 0.3275, 0.098, 0.8035], ["C", "2i", 0.3632, 0.1337, 0.6887], ["C", "2i", 0.383, 0.1666, 0.0614], ["C", "2i", 0.4141, 0.2093, 0.9539], ["N", "2i", 0.0387, 0.7492, 0.8339], ["N", "2i", 0.1179, 0.8293, 0.6257], ["N", "2i", 0.1548, 0.5125, 0.6176], ["N", "2i", 0.2, 0.4747, 0.7147], ["N", "2i", 0.2414, 0.4394, 0.8093], ["N", "2i", 0.3049, 0.5656, 0.3788], ["N", "2i", 0.3473, 0.2974, 0.4392], ["N", "2i", 0.4794, 0.6323, 0.4699], ["H", "2i", 0.0618, 0.7608, 0.1641], ["H", "2i", 0.0969, 0.416, 0.1028], ["H", "2i", 0.0892, 0.7727, 0.4098], ["H", "2i", 0.2878, 0.0426, 0.2466], ["H", "2i", 0.3026, 0.0412, 0.4569], ["H", "2i", 0.4502, 0.2508, 0.1762], ["H", "2i", 0.458, 0.2518, 0.7135], ["H", "2i", 0.5058, 0.3288, 0.9811]], "relaxed_in": "r²SCAN+rVV10", "starting_structure": "a measured one from the Crystallography Open Database"}, "ground_state": {"method": "r²SCAN+rVV10", "program": "dft", "energy_above_hull_meV_per_atom": 274, "band_gap_eV": 1.4, "magnetic_order": "antiferromagnetic"}, "notes_on_the_results": {"notes": ["The remaining notes are on the crystal's structure and ground state.", "Its volume ends 6% smaller than in the measured structure from which it began. The calculation leaves out thermal and zero-point expansion."]}, "run_times": {"this_property": ["HSE06 single point with band energies (116 atoms, 4 k-points, bands at 7 k-points, spin-polarised): 4.7 min on 32 vCPUs (AMD EPYC)."]}}